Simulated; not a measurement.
{"formula": "Nd2CuO4", "space_group": "I4/mmm", "property": "the optical frequencies, with the atoms that move in each", "method": {"name": "lattice dynamics at Γ, starting from the crystal as relaxed in HSE06+D3", "program": "our DFT code", "run_in": "HSE06+D3", "as_run": ["Our DFT code calculated the vibrations at Γ by perturbation theory in HSE06+D3, for the relaxed crystal, in its magnetic order and averaged over that order's domains. The force constants come from a coarser k-mesh than usual, on which soft polar vibrations come out too soft."], "in_general": "The harmonic frequencies at the zone centre of the primitive cell are calculated in the ground state's own method and magnetic order, for a metal or an insulator. They leave out the longitudinal shift, anharmonicity and the rest of the zone, so they can't show that a crystal is stable. Against 15 or more crystals' measurements, r²SCAN's and HSE06's highest frequency was typically 2 or 3% off, more if soft. Our DFT code gives the force constants, or VASP the forces on displaced atoms, from which our own scripts take them. The scripts impose the crystal's symmetry and the acoustic sum rule, and find the modes.", "caveats": ["Our PAW files hold the 4f electrons of Nd in the core, as those of a trivalent ion, so its 4f moments and levels are left out unless a method treats that shell by name."]}, "structure": {"cell": {"a": 3.919, "c": 12.067}, "sites": [["Nd", "4e", 0, 0, 0.3515], ["Cu", "2a", 0, 0, 0], ["O", "4c", 0, 0.5, 0], ["O", "4d", 0, 0.5, 0.25]], "relaxed_in": "HSE06+D3", "starting_structure": "a measured one from the Crystallography Open Database"}, "values": {"lowest_optical_vibration_at_Γ_in_cm⁻¹": 130, "highest_vibration_at_Γ_without_the_longitudinal_shift_in_cm⁻¹": 536}, "notes_on_the_results": {"notes": ["Our DFT code calculated the vibrations at Γ by perturbation theory in HSE06+D3, for the relaxed crystal, in its magnetic order and averaged over that order's domains. The force constants come from a coarser k-mesh than usual, on which soft polar vibrations come out too soft.", "Optical vibrations at Γ in cm⁻¹, each with the element that has the largest share of its kinetic energy: 130 (×2, 99% Nd), 132 (×2, 54% Cu), 142 (76% Cu), 240 (100% Nd), 287 (84% O), 291 (100% O), 312 (×2, 81% O), 364 (100% O), 382 (×2, 89% O), 525 (×2, 90% O), 530 (×2, 99% O), 536 (97% O). In a polar crystal these are the transverse frequencies.", "Each element's frequency in cm⁻¹, if one of its atoms moved in every primitive cell, all in step, with the other atoms held, as a root mean square over sites and directions: Nd 156, Cu 218 and O 413. That leaves out the forces between an atom and its own copies, the nearest 3.9 Å away, so an atom that moved alone could be far faster. The root mean square of all the frequencies at Γ, with the three acoustic ones as zero, is 333 cm⁻¹."]}, "run_times": {"this_calculation": ["Our DFT code, HSE06+D3 DFPT Γ-point phonons with their ground state (14 atoms, 3×3×3 k-mesh, spin-polarised): 15 min on 16 vCPUs (AMD EPYC)."]}}